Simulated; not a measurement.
{"formula": "BaHgOsO6", "space_group": "C2", "property": "effective masses", "method": {"name": "r²SCAN without spin–orbit coupling or phonons, as the bare bands' conductivity masses, averaged over each edge's carriers at 300 K", "program": "The DFT code and BoltzTraP2 26.3.1"}, "notes": ["A carrier's mass is the harmonic mean over directions.", "The distance to the next band is the least at one k-point, among the states within 0.1 eV of the edge.", "Spin–orbit coupling on its heavy atoms can change the masses markedly.", "Coordinates of k are in the reciprocal axes of the conventional cell.", "The remaining notes are on the crystal's structure and ground state.", "The gap in r²SCAN is typically 20 to 30% too narrow, by our tests."], "caution": "Some of these results are doubtful; see the notes after them.", "values": {"electron_mass_mₑ": 9.5, "electron_masses_by_direction_mₑ": {"normal to the bc plane": 4.6, "along b": 13, "along c": 45}, "electron_density_of_states_mass_mₑ": 13, "effective_density_of_conduction_states_at_300_K_per_cm3": 1.1e+21, "conduction_bottom_at": "zone-boundary point k = (0, 0, 0.5)", "distance_to_the_next_conduction_band_eV": 0.28, "hole_mass_mₑ": 5.4, "hole_masses_by_direction_mₑ": {"at 2° from a": 2.6, "along b": 6.8, "at 2° from the normal to the ab plane": 43}, "hole_density_of_states_mass_mₑ": 11, "effective_density_of_valence_states_at_300_K_per_cm3": 8.8e+20, "valence_top_at": "near k = (0.56, 0, −0.51)", "distance_to_the_next_valence_band_eV": 0.19}, "structure": {"cell": {"a": 5.894, "b": 10.289, "c": 5.153, "beta": 91.43}, "sites": [["Ba", "2a", 0, 0, 0], ["Hg", "2b", 0, 0.6287, 0.5], ["Os", "2b", 0, 0.2834, 0.5], ["O", "4c", 0.1631, 0.2452, 0.2254], ["O", "4c", 0.1848, 0.3976, 0.6498], ["O", "4c", 0.1962, 0.1354, 0.66]], "relaxed_in": "r²SCAN", "starting_structure": "a calculated one from the Alexandria database"}, "ground_state": {"method": "r²SCAN", "program": "dft", "energy_above_hull_meV_per_atom": 53, "magnetic_order": "none"}, "notes_on_the_results": {"on_the_method": {"known_error": "We have no test on bands as narrow as its electrons' and holes', whose masses depend strongly on the functional, and whose real carriers often hop as small polarons."}}, "run_times": {"this_property": ["r²SCAN single point with band energies, 3 runs (9 atoms, 64 k-points): from 11 s (bands at 1 k-point) to 28 s (bands at 103 k-points) on 4 vCPUs (Intel Xeon), summing to 53 s.", "r²SCAN single point with band energies, 3 runs (9 atoms, 64 k-points): from 9 s (bands at 297 k-points) to 24 s (bands at 320 k-points) on 16 vCPUs, summing to 43 s.", "BoltzTraP2, band interpolation and Boltzmann transport (9 atoms, 4 bands, 379 irreducible k-points): 8 s on 4 vCPUs (AMD EPYC).", "Together these used 16 vCPU-minutes."]}}